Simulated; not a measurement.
{"material": "HfO2 with Mg on 3.12% of the cation sites and compensating vacancies on 1.56% of the O sites, as a (001) film at 0% biaxial strain", "wanted": "its permittivity, stiffness and piezoelectric constants", "series": ["Fluorite oxides with 1 Mg on cation sites and 1 anion vacancy, in a cell of 32 formula units, as a (001) film at 0% strain: the host changes", "HfO2 with 1 X on cation sites and 1 anion vacancy, in a cell of 32 formula units, as a (001) film at 0% strain: the element X changes", "HfO2 with n Mg on cation sites and n anion vacancies, in a cell of 32 formula units, as a (001) film at 0% strain: the number n changes", "HfO2 with 1 Mg on cation sites and 1 anion vacancy, in a cell of 32 formula units, as a (001) film: the strain changes"], "method": "Plane-wave PAW DFT in our DFT code, at 0 K, in a neutral periodic cell of 32 formula units, Hf31MgO63, with a smooth cutoff centred at 570 eV (510 in HSE06). Structures were searched with the learned potential PET-MAD, and relaxed on the forces of r²SCAN+rVV10. The cations are in one fixed quasi-random arrangement. Vacancies and guest anions are on the lowest sites that a search of each stress-free phase found. The search for the tetragonal phase leans against forms in which Hf and Zr lose their eighth bond, so such a form can lie lower. The film is a bulk cell with no surfaces, whose plane is held at this strain from the same composition's stress-free polar phase (positive is tensile). It can stretch and shear out of that plane. The other phases are clamped to that plane, each in the lowest of the orientations that fit it best. One that wasn't found may last in an orientation that fits less well. Values in r²SCAN, PBEsol and LDA are each relaxed again in that functional, on its own lattice. Gaps are between the last filled and the first empty level on four k-points that include Γ, after a search for lower electronic states, and HSE06's are on the r²SCAN+rVV10 structures. Optical permittivities and Born charges are by perturbation theory, on k-points that our DFT code refines. The ions' harmonic response, the stiffness and the Berry phases are by finite differences on the k-point (¼, ¼, ¼).", "definitions": "Permittivities are relative and at fixed strain, stiffnesses are at fixed field, and piezoelectric constants are the proper ones. All are those of one domain, with no part from moving walls, hopping defects or a change of phase. Axes 1, 2 and 3 are x, y and z, which lie along or near each cell's a, b and c. In the polar phase a is the long axis, and c points along the polarisation as counted from the fluorite structure. The tetragonal phase has a cell like the fluorite's, and its fourfold axis is that of its largest shift, which is usually a. d33f is along the normal of the film, with the plane across it clamped. A mean is a third of the trace. Stiffnesses are the slopes of the stress in the strained state, and C13 is that of σ3. The effective polar frequency is that at which one vibration with all the Born charges' strength would give the ions' part of the permittivity. The shifts are means along axis 3, for a field or a strain along it, and linearity is tested only there. Coordinations are Hoppe's effective ones.", "known_errors": ["Mean errors of r²SCAN+rVV10 against measurements at room temperature, with marks that were set beforehand: monoclinic and polar fluorites' static permittivity, 17% on 4 values (mark 25%); bulk yttria-stabilised zirconia's static permittivity, 21% on 4 values (mark 20%) and 44% on 1 change with doping, which misses; doped tetragonal and cubic films' static permittivity, 41% on 6 values (mark 25%), which misses; yttria-stabilised zirconia's optical permittivity, 9% on 1 value (mark 10%).", "For HfO2 and its alloys alone, the sizes were off by these amounts: static permittivity −31 to +145% (8 values).", "For ZrO2 and its alloys alone, the sizes were off by these amounts: static permittivity −11 to +27% (6 values); optical permittivity +9% (1 value).", "Laboratories differ by up to about half on these permittivities. Stiffnesses, piezoelectric constants, strained films and uncompensated vacancies weren't checked against measurements.", "Against denser k-meshes, in one or two doped cells, the semilocal permittivities, stiffnesses and e33 moved by 0.2% at most, and the shears' e by under 2%, but the one k-point splits tetragonal HfO2's two equal principal values by up to 6%.", "In 16 polar cells VASP, along our DFT code's patterns of shifts, differed on average by 2.9% in the ions' part of ε33, 3.7% in e33 and 0.6% in C33.", "In 3 doped hafnias, the standard deviation between two or three quasi-random arrangements was 0 to 2% in the monoclinic phase's mean static permittivity, 1 to 5% in the polar one's, 18 to 39% in the tetragonal one's and 7 to 43% in e33.", "In 5 doped zirconias, the standard deviation between two or three quasi-random arrangements was 0 to 1% in the monoclinic phase's mean static permittivity, 1 to 10% in the polar one's, 2 to 7% in the tetragonal one's and 3 to 32% in e33."], "doubts": ["Some of these results are doubtful; see the notes after them."], "phases": {"polar orthorhombic (Pca2₁)": {"mean_static_permittivity": {"r²SCAN+rVV10": 20.7, "r²SCAN": 21.4, "PBEsol": 22.0, "LDA": 20.9}, "static_permittivity_normal_to_the_film": {"r²SCAN+rVV10": 21.6, "r²SCAN": 22.3, "PBEsol": 22.5, "LDA": 21.3}, "static_permittivity_11_22_33": {"r²SCAN+rVV10": [18.4, 22.1, 21.6], "r²SCAN": [18.9, 22.9, 22.3], "PBEsol": [19.6, 23.9, 22.5], "LDA": [18.7, 22.7, 21.3]}, "mean_optical_permittivity": {"r²SCAN+rVV10": 4.66, "r²SCAN": 4.64, "PBEsol": 5.06, "LDA": 5.08}, "e33_C_per_m2": {"r²SCAN+rVV10": -1.25, "r²SCAN": -1.15, "PBEsol": -1.2, "LDA": -1.33}, "e31_C_per_m2": {"r²SCAN+rVV10": -1.42, "r²SCAN": -1.71, "PBEsol": -1.4, "LDA": -1.12}, "e32_C_per_m2": {"r²SCAN+rVV10": -1.39, "r²SCAN": -1.42, "PBEsol": -1.35, "LDA": -1.31}, "e15_C_per_m2": {"r²SCAN+rVV10": -0.22, "r²SCAN": -0.29, "PBEsol": -0.22, "LDA": -0.15}, "e24_C_per_m2": {"r²SCAN+rVV10": 0.61, "r²SCAN": 0.59, "PBEsol": 0.65, "LDA": 0.69}, "d33f_pm_per_V": {"r²SCAN+rVV10": -3.1, "r²SCAN": -2.87, "PBEsol": -3.11, "LDA": -3.32}, "C11_C22_C33_GPa": {"r²SCAN+rVV10": [393, 404, 403], "r²SCAN": [369, 401, 404], "PBEsol": [374, 385, 385], "LDA": [410, 404, 400]}, "C23_C13_C12_GPa": {"r²SCAN+rVV10": [132, 117, 151], "r²SCAN": [130, 107, 139], "PBEsol": [128, 115, 146], "LDA": [138, 131, 164]}, "C44_C55_C66_GPa": {"r²SCAN+rVV10": [92, 90, 130], "r²SCAN": [90, 84, 125], "PBEsol": [85, 84, 122], "LDA": [90, 92, 132]}, "gap_eV": {"r²SCAN+rVV10": 4.19, "r²SCAN": 4.28, "PBEsol": 3.77, "LDA": 3.72, "HSE06": 5.37}, "lattice_constants_A": {"r²SCAN+rVV10": [5.223, 5.015, 5.055], "r²SCAN": [5.239, 5.028, 5.07], "PBEsol": [5.221, 5.015, 5.053], "LDA": [5.174, 4.975, 5.008]}, "what_explains_them_in_r²SCAN+rVV10": {"angles_deg": [89.9, 90.1, 90.0], "volume_per_cation_site_A3": 33.1, "density_g_per_cm3": 10.293, "by_element": {"Mg": {"coordination": 5.6, "bond_A": 2.106, "bader_charge_e": 1.77, "mean_born_charge_e": 2.26, "shift_against_O_pm_per_MV_per_cm": 0.98, "shift_against_O_pm_per_percent_of_strain": -1.8}, "Hf": {"coordination": 6.7, "bond_A": 2.128, "bader_charge_e": 2.73, "mean_born_charge_e": 5.17, "shift_against_O_pm_per_MV_per_cm": 0.69, "shift_against_O_pm_per_percent_of_strain": -0.93}, "O": {"coordination": 3.4, "bond_A": 2.127, "bader_charge_e": -1.37, "mean_born_charge_e": -2.58}}, "mean_stress_in_the_plane_GPa": 0.0, "anions'_mean_polar_shift_A": 0.274, "vacancies'_and_guest_anions'_sites": [{"what": "anion vacancy", "bonded_sites": ["Hf", "Hf", "Mg"], "nearest_dopant_A": 2.0}], "effective_polar_frequency_per_cm": 309, "ions'_part_of_the_permittivity_33": {"linear": 17.0, "between fields of ±1 MV/cm": 17.0}, "with_the_ions_clamped": {"e33_C_per_m2": 0.58, "C33_GPa": 448}, "ions'_part_of_e33_C_per_m2": {"linear": -1.83, "between strains of ±0.5%": -1.83}}}, "tetragonal (P4₂/nmc)": {"orientation": "It has its fourfold axis in the film's plane.", "mean_static_permittivity": {"r²SCAN+rVV10": 33.0, "r²SCAN": 27.1, "PBEsol": 28.1, "LDA": 31.6}, "static_permittivity_normal_to_the_film": {"r²SCAN+rVV10": 46.7, "r²SCAN": 32.8, "PBEsol": 34.2, "LDA": 38.8}, "static_permittivity's_principal_values": {"r²SCAN+rVV10": [19.4, 32.7, 47.0], "r²SCAN": [19.8, 27.2, 34.3], "PBEsol": [21.0, 28.1, 35.2], "LDA": [20.2, 35.9, 38.8]}, "mean_optical_permittivity": {"r²SCAN+rVV10": 4.65, "r²SCAN": 4.63, "PBEsol": 5.04, "LDA": 5.08}, "gap_eV": {"r²SCAN+rVV10": 4.73, "r²SCAN": 4.67, "PBEsol": 4.11, "LDA": 4.23, "HSE06": 5.9}, "lattice_constants_A": {"r²SCAN+rVV10": [5.223, 5.015, 5.067], "r²SCAN": [5.239, 5.028, 5.09], "PBEsol": [5.221, 5.015, 5.078], "LDA": [5.174, 4.975, 5.019]}, "share_of_Hf_and_Zr_with_eight_bonds_of_those_that_vacancies_allow": {"r²SCAN+rVV10": 0.33, "r²SCAN": 0.15, "PBEsol": 0.15, "LDA": 0.48}, "what_explains_them_in_r²SCAN+rVV10": {"angles_deg": [87.9, 90.3, 90.0], "volume_per_cation_site_A3": 33.16, "density_g_per_cm3": 10.275, "by_element": {"Mg": {"coordination": 4.9, "bond_A": 2.067, "bader_charge_e": 1.77, "mean_born_charge_e": 2.26, "shift_against_O_pm_per_MV_per_cm": 2.08}, "Hf": {"coordination": 6.5, "bond_A": 2.125, "bader_charge_e": 2.73, "mean_born_charge_e": 5.18, "shift_against_O_pm_per_MV_per_cm": 2.09}, "O": {"coordination": 3.3, "bond_A": 2.125, "bader_charge_e": -1.37, "mean_born_charge_e": -2.59}}, "mean_stress_in_the_plane_GPa": 0.2, "anions'_mean_tetragonal_shift_along_a_b_c_A": [0.29, 0.01, 0.02], "vacancies'_and_guest_anions'_sites": [{"what": "anion vacancy", "bonded_sites": ["Hf", "Hf", "Hf", "Mg"], "nearest_dopant_A": 2.1}], "effective_polar_frequency_per_cm": 232, "ions'_part_of_the_permittivity_33": {"linear": 42.0, "between fields of ±1 MV/cm": 47.3}}}, "monoclinic (P2₁/c)": {"orientation": "It has its long axis (when stress-free) along the film's normal and its twofold axis in the film's plane.", "mean_static_permittivity": {"r²SCAN+rVV10": 17.0, "r²SCAN": 17.4, "PBEsol": 17.9, "LDA": 17.1}, "static_permittivity_normal_to_the_film": {"r²SCAN+rVV10": 14.5, "r²SCAN": 14.9, "PBEsol": 15.2, "LDA": 14.4}, "static_permittivity's_principal_values": {"r²SCAN+rVV10": [14.1, 18.2, 18.6], "r²SCAN": [14.5, 18.7, 18.9], "PBEsol": [14.8, 19.2, 19.7], "LDA": [14.1, 18.2, 19.0]}, "mean_optical_permittivity": {"r²SCAN+rVV10": 4.54, "r²SCAN": 4.5, "PBEsol": 4.9, "LDA": 4.93}, "gap_eV": {"r²SCAN+rVV10": 4.47, "r²SCAN": 4.56, "PBEsol": 4.02, "LDA": 3.97, "HSE06": 5.64}, "lattice_constants_A": {"r²SCAN+rVV10": [5.223, 5.015, 5.249], "r²SCAN": [5.239, 5.028, 5.277], "PBEsol": [5.221, 5.015, 5.262], "LDA": [5.174, 4.975, 5.213]}, "what_explains_them_in_r²SCAN+rVV10": {"angles_deg": [98.8, 90.0, 90.0], "volume_per_cation_site_A3": 33.97, "density_g_per_cm3": 10.029, "by_element": {"Mg": {"coordination": 5.8, "bond_A": 2.116, "bader_charge_e": 1.77, "mean_born_charge_e": 2.27, "shift_against_O_pm_per_MV_per_cm": 0.56}, "Hf": {"coordination": 6.7, "bond_A": 2.121, "bader_charge_e": 2.72, "mean_born_charge_e": 5.1, "shift_against_O_pm_per_MV_per_cm": 0.4}, "O": {"coordination": 3.4, "bond_A": 2.122, "bader_charge_e": -1.37, "mean_born_charge_e": -2.55}}, "mean_stress_in_the_plane_GPa": -0.9, "vacancies'_and_guest_anions'_sites": [{"what": "anion vacancy", "bonded_sites": ["Hf", "Hf", "Mg"], "nearest_dopant_A": 2.0}], "effective_polar_frequency_per_cm": 347, "ions'_part_of_the_permittivity_33": {"linear": 10.1, "between fields of ±1 MV/cm": 10.1}}}}, "r²SCAN+rVV10_structure_of_the_polar_phase": {"cell_A": [[10.446, 0.0, 0.0], [0.0, 10.031, 0.0], [-0.014, 0.021, 10.109]], "fractional_positions": {"Mg": "0.9709 0.9706 0.9861", "Hf": "0.9830 0.9914 0.5026; 0.0149 0.7606 0.7531; 0.0149 0.7613 0.2492; 0.9842 0.4880 0.9983; 0.9824 0.4956 0.5042; 0.0150 0.2561 0.7493; 0.0104 0.2668 0.2672; 0.7687 0.9905 0.7511; 0.7722 0.9914 0.2451; 0.7346 0.7592 0.0017; 0.7333 0.7609 0.5001; 0.7661 0.4904 0.7518; 0.7659 0.4938 0.2488; 0.7374 0.2527 0.0018; 0.7322 0.2574 0.5006; 0.4825 0.9895 0.0010; 0.4824 0.9905 0.5006; 0.5168 0.7594 0.7500; 0.5163 0.7612 0.2518; 0.4894 0.4948 0.9983; 0.4835 0.4919 0.4984; 0.5187 0.2581 0.7489; 0.5180 0.2577 0.2501; 0.2624 0.9882 0.7545; 0.2624 0.9899 0.2519; 0.2300 0.7615 0.0018; 0.2324 0.7596 0.5007; 0.2658 0.4955 0.7472; 0.2664 0.4927 0.2457; 0.2515 0.2639 0.9892; 0.2355 0.2589 0.4998", "O": "0.8631 0.8480 0.8710; 0.8822 0.8539 0.6238; 0.8676 0.8575 0.3756; 0.8761 0.8440 0.1266; 0.9352 0.5857 0.8194; 0.8149 0.5906 0.5709; 0.9328 0.5902 0.3209; 0.8148 0.5839 0.0653; 0.8687 0.3510 0.8768; 0.8820 0.3552 0.6261; 0.8659 0.3574 0.3786; 0.8887 0.3532 0.1283; 0.9334 0.0878 0.8100; 0.8142 0.0884 0.5673; 0.9355 0.0913 0.3221; 0.8342 0.0939 0.0729; 0.6151 0.8951 0.8766; 0.6320 0.8954 0.6256; 0.6168 0.8959 0.3756; 0.6314 0.8977 0.1252; 0.6818 0.6584 0.8195; 0.5647 0.6618 0.5671; 0.6832 0.6610 0.3190; 0.5659 0.6619 0.0720; 0.6190 0.3937 0.8746; 0.6329 0.3953 0.6245; 0.6164 0.3952 0.3743; 0.6374 0.3922 0.1243; 0.6827 0.1584 0.8213; 0.5653 0.1602 0.5694; 0.6854 0.1608 0.3178; 0.5672 0.1577 0.0699; 0.3667 0.8546 0.8768; 0.3809 0.8556 0.6270; 0.3668 0.8546 0.3765; 0.3815 0.8556 0.1262; 0.4343 0.5906 0.8180; 0.3161 0.5900 0.5679; 0.4321 0.5888 0.3161; 0.3141 0.5851 0.0652; 0.3725 0.3591 0.8696; 0.3838 0.3548 0.6224; 0.3651 0.3555 0.3711; 0.3901 0.3567 0.1208; 0.4287 0.0940 0.8249; 0.3146 0.0902 0.5723; 0.4319 0.0902 0.3204; 0.3058 0.0907 0.0709; 0.1169 0.8914 0.8769; 0.1312 0.8963 0.6266; 0.1164 0.8949 0.3778; 0.1316 0.8934 0.1285; 0.1830 0.6602 0.8199; 0.0665 0.6618 0.5714; 0.1847 0.6600 0.3199; 0.0695 0.6503 0.0756; 0.1213 0.3947 0.8757; 0.1339 0.3950 0.6247; 0.1162 0.4004 0.3760; 0.1330 0.3602 0.1228; 0.1792 0.1578 0.8285; 0.0656 0.1636 0.5664; 0.1791 0.1604 0.3173"}}, "notes_on_the_results": {"doubts": ["In every method the tetragonal cell has distorted with the cell's own period, and only 15 to 48% of the Hf and Zr that could have eight bonds keep them. That can halve its permittivity.", "The tetragonal phase's atoms moved further after its cell was relaxed, which leaves a stress of 0.4 GPa in r²SCAN+rVV10."]}, "run_times": ["one phase's search with PET-MAD, and its r²SCAN+rVV10 relaxations in our DFT code, 3 runs (95 atoms): 520 to 894 s each on 4 vCPUs (AMD EPYC).", "one phase's search with PET-MAD, and its r²SCAN+rVV10 relaxations in our DFT code, 3 runs (95 atoms): 533 to 1,106 s each on 8 vCPUs (AMD EPYC).", "one phase's r²SCAN+rVV10 relaxations in our DFT code as a clamped film, with starts and steps from PET-MAD, 3 runs (95 atoms): 111 to 885 s each on 8 vCPUs (AMD EPYC, Intel Xeon).", "r²SCAN+rVV10 relaxations and responses to fields and strains, for 3 phases, in our DFT code (95 atoms): 6,709 s on 16 vCPUs (Intel Xeon).", "the phases relaxed again in r²SCAN, in our DFT code, with steps from PET-MAD (95 atoms): 429 s on 8 vCPUs (Intel Xeon).", "r²SCAN relaxations and responses to fields and strains, for 3 phases, in our DFT code (95 atoms): 5,166 s on 16 vCPUs (Intel Xeon).", "the phases relaxed again in PBEsol, in our DFT code, with steps from PET-MAD (95 atoms): 282 s on 8 vCPUs (Intel Xeon).", "PBEsol relaxations and responses to fields and strains, for 3 phases, in our DFT code (95 atoms): 4,090 s on 16 vCPUs (Intel Xeon).", "the phases relaxed again in LDA, in our DFT code, with steps from PET-MAD (95 atoms): 257 s on 8 vCPUs (Intel Xeon).", "LDA relaxations and responses to fields and strains, for 3 phases, in our DFT code (95 atoms): 1,398 s on 16 vCPUs (AMD EPYC).", "HSE06 single points in our DFT code, with a search for lower electronic states (95 atoms): 1,001 s on 16 vCPUs (Intel Xeon)."]}